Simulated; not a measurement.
{"formula": "Cs2SeCl6", "space_group": "Fm-3m", "property": "relaxed structure and formation energy", "method": {"name": "r²SCAN+rVV10", "program": "dft", "known_error": "On compounds with a large volume per atom in our tests, it missed measured formation enthalpies by 0.06 eV per atom and volumes by 1.7% on average. Its competing phases and elements may have used one too. Put on one zero, their energies agreed within 0.13 meV per atom in nine of ten, but about one magnetic run in fifty ended in another state."}, "notes": ["A learned potential took the relaxation's first steps, and DFT finished it. No distortion of lower symmetry was looked for, except any that an order of spins or orbitals brings, so the crystal may be unstable against one.", "The hull is built from a list of measured and predicted phases of these elements, in the same method. Most of those were relaxed by a learned potential and then loosely by DFT, which in a few left the potential's cell as it was.", "The formation energy is relative to bcc Cs, trigonal Se and Cl₂ molecules.", "Our list of phases has no other structure of this formula, so none was compared.", "The gap of a halide in r²SCAN+rVV10 is typically 25 to 35% too narrow, by our tests."], "values": {"formation_energy_eV_per_atom": -1.451, "energy_above_hull_meV_per_atom": 0, "cohesive_energy_eV_per_atom": 2.8, "band_gap_eV": 2.7, "gap_is_direct": false, "least_direct_gap_eV": 2.91, "density_g_per_cm3": 3.48, "volume_Å3_per_atom": 29.52, "magnetic_order": "none", "dimensions_of_bonding": 3, "is_polar": false, "nearest_neighbours_Å": {"Se–Cl": 2.42, "Cs–Cl": 3.61}, "neighbours": {"Cs": "12 Cl at 3.61 Å [CsCl₁₂ cuboctahedron]", "Se": "6 Cl at 2.42 Å [SeCl₆ octahedron]", "Cl": "1 Se at 2.42 Å and 4 Cs at 3.61 Å"}, "lowest_mixture_of_other_formulas": [{"formula": "SeCl4", "space_group": "C2/c", "share_of_atoms": 0.556, "formation_energy_eV_per_atom": -0.523, "structure_is_from": "the Materials Project"}, {"formula": "CsCl", "space_group": "Pm-3m", "share_of_atoms": 0.444, "formation_energy_eV_per_atom": -2.341, "structure_is_from": "the Materials Project"}], "energy_above_that_mixture_meV_per_atom": -120}, "measured": ["Measured at an unlisted temperature: a = 10.260 Å (Zeitschrift für Kristallographie 90, 341, 1935; COD 1010187). Cells that old were often given in kX units, and so may be 0.2% too short. The relaxed volume is 1.6% smaller. In the measured cell, the relaxed fractional coordinates put every atom within 0.03 Å of its measured place.", "Measured: volume 30.00 Å³/atom (diffraction)."], "structure": {"cell": {"a": 10.204}, "sites": [["Cs", "8c", 0.25, 0.25, 0.25], ["Se", "4a", 0, 0, 0], ["Cl", "24e", 0.2373, 0, 0]], "relaxed_in": "r²SCAN+rVV10", "before_relaxation": {"source": "a measured one from the Crystallography Open Database", "space_group": "Fm-3m", "cell": {"a": 10.26}, "sites": [["Cs", "8c", 0.25, 0.25, 0.25], ["Se", "4a", 0, 0, 0], ["Cl", "24e", 0.235, 0, 0]]}}, "notes_on_the_results": {"notes": ["The relaxed crystal is itself among the listed phases, one from the Materials Project, and the Materials Project or the COD lists a sample in its space group.", "No moments survive from a start with parallel spins.", "The band gap is indirect, from W to L. The least direct gap lies at L."]}, "run_times": {"relaxation_and_ground_state": ["r²SCAN+rVV10 single point, 2 runs (9 atoms): 6 s (5×5×5 k-mesh) and 7 s (3×3×3 k-mesh, spin-polarised) on 4 vCPUs (AMD EPYC).", "r²SCAN+rVV10 relaxation (9 atoms, 3×3×3 k-mesh, 5 steps): 9 s on 4 vCPUs (AMD EPYC).", "r²SCAN+rVV10 single point with band energies, 2 runs (9 atoms, 4×4×4 k-mesh): 8 s (bands at 13 k-points) and 9 s (bands at 22 k-points) on 4 vCPUs (AMD EPYC).", "Together these used 2.6 vCPU-minutes."]}}